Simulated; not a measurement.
{"formula": "CsNaMnCl4", "space_group": "P2_1/m", "property": "band gap", "method": {"name": "HSE06, without phonons or spin–orbit coupling", "program": "dft"}, "notes": ["Excitations within a partly filled d shell can absorb light far below this gap.", "Coordinates of k are in the reciprocal axes of the conventional cell.", "The remaining notes are on the crystal's structure and ground state.", "r²SCAN+U+rVV10 can choose the wrong magnetic order, or give one to a crystal that really has none."], "structure": {"cell": {"a": 6.64, "b": 7.047, "c": 9.236, "beta": 108.45}, "sites": [["Cs", "2e", 0.2557, 0.25, 0.4431], ["Na", "2e", 0.3046, 0.25, 0.9624], ["Mn", "2e", 0.7269, 0.25, 0.8313], ["Cl", "2e", 0.8814, 0.25, 0.6347], ["Cl", "2e", 0.974, 0.25, 0.0748], ["Cl", "4f", 0.4777, -0.0022, 0.7933]], "relaxed_in": "r²SCAN+U+rVV10 (U = 1.7 eV on Mn)", "starting_structure": "a calculated one from the Alexandria database"}, "values": {"band_gap_eV": 5.37, "gap_type": "indirect, but nearly direct", "valence_top_at": "zone-boundary point k = (0.5, 0, −0.5)", "conduction_bottom_at": "Γ", "least_direct_gap_eV": 5.38, "least_direct_gap_at": "Γ", "sizes_of_the_largest_moments_within_atomic_spheres_μB": {"Mn": 4.3}}, "ground_state": {"method": "r²SCAN+U+rVV10", "program": "dft", "energy_above_hull_meV_per_atom": 90, "band_gap_eV": 4.62, "magnetic_order": "antiferromagnetic"}, "notes_on_the_results": {"on_the_method": {"known_error": "We have no test on such salts of divalent manganese, and in our tests on ten ionic halides without moments, to which it gave 4 to 6 eV, HSE06 was 1.1 to 2.6 eV narrower than the measured band gap."}}, "run_times": {"this_property": ["HSE06 single point with band energies (14 atoms, 18 k-points, bands at 7 k-points, spin-polarised): 69 s on 16 vCPUs (Intel Xeon)."]}}